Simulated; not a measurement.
{"formula": "Sc(TeO3)F", "space_group": "Pnna", "property": "point defect", "of": {"defect": "S on F's site"}, "method": {"name": "r²SCAN supercell at one k-point, searched from several starting structures in PBEsol, corrected for its size, and set against HSE06's band edges", "program": "VASP 6.6.1, with our DFT code for the band edges and the permittivity, and pydefect 0.10.1 for the correction", "known_error": "Twenty-four acceptors' levels were 0.26 eV from measured ones on average, and mostly too deep; formation energies were 0.5 eV off for Schottky and Frenkel pairs, nearly all in halides, and a like calculation of neutral oxygen vacancies was 0.8 eV off."}, "notes": ["The band edges are HSE06's, by our DFT code, 4.6 eV apart. Aligned by the mean electrostatic potential, HSE06's valence-band top lies 0.50 eV below r²SCAN's, and its conduction-band bottom 0.38 eV above r²SCAN's, whose gap is 3.72 eV with the supercell's settings. These values leave out spin–orbit coupling, which narrows the ground state's gap by 0.02 eV. Unless it is said below, a deep level stays put while those edges move, so its depth changes by that edge's shift.", "Only the nearest neighbours are listed, so longer bonds may be left out.", "The remaining notes are on the crystal's structure and ground state.", "The gap in r²SCAN is typically 20 to 30% too narrow, by our tests."], "caution": "Some of these results are doubtful; see the notes after them.", "values": {"stable_charges": null, "transition_levels": null, "formation_energy_with_fermi_level_at_valence_band_top_eV": null, "formation_energy_with_fermi_level_in_mid_gap_eV": null}, "structure": {"cell": {"a": 5.796, "b": 22.125, "c": 5.538}, "sites": [["Sc", "4c", 0.25, 0, 0.1776], ["Sc", "4d", 0.072, 0.25, 0.25], ["Te", "8e", 0.2067, 0.6076, 0.8046], ["O", "8e", 0.0455, 0.1606, 0.3508], ["O", "8e", 0.0561, 0.5505, 0.5948], ["O", "8e", 0.1367, 0.5608, 0.0749], ["F", "8e", 0.1849, 0.7315, 0.5019]], "relaxed_in": "r²SCAN", "starting_structure": "a measured one from the Crystallography Open Database"}, "ground_state": {"method": "r²SCAN", "program": "our DFT code", "energy_above_hull_meV_per_atom": 0, "magnetic_order": "none"}, "notes_on_the_results": {"notes": ["Charges from +3 to −1 were calculated, in a supercell of 192 atoms whose images lie 11.6 Å apart. There, at one mean-value k-point, away from Γ, VASP relaxed 18 defect structures with PBEsol, and then, with r²SCAN, the best at each charge that the defect held. A relaxation stops, often at its first step in the second functional, once it is predicted to gain under 4 meV more in the first or 8 meV in the second, and that gain is counted. One that runs out of steps may have up to 50 meV left. The size correction (after Kumagai and Oba) uses a static permittivity taken as 11.1 to 14.3 by axis. In our DFT code's perturbation theory with r²SCAN a polar vibration is too near zero in frequency to fix the permittivity, and that vibration is taken as real and very soft.", "The defect's levels aren't settled, since at a charge of +2 a run didn't finish or didn't settle.", "The study goes on without counting those runs of the defect, so none of the numbers below is settled. As the Fermi level rises through the gap, the defect's charge goes from +1 to 0, then −1. (+1/0) isn't settled: it comes out 1.19 eV above the valence-band top and 3.41 eV below the conduction-band bottom, but would move towards the trapped hole's level by as much as that one is too deep. The crossing (+1/−1) doesn't depend on that, and lies 1.44 eV above the valence-band top. (0/−1) lies 1.70 eV above the valence-band top and 2.90 eV below the conduction-band bottom: its hole traps itself on a single S (one with 2 Sc and 1 Te neighbours). That comes from the closed shell's own orbital, counted from the band edge, which avoids the self-interaction that spreads such a carrier. This level moves with that edge, so HSE06's shift is no part of its depth. A missing state could only deepen the acceptor level.", "At a charge of −1, it has 2 Sc at 2.45 Å, 1 Te at 2.78 Å and 1 O at 2.90 Å, where F had 2 Sc at 2.02 to 2.07 Å and 1 O at 2.82 Å, and lies 0.9 Å off the site. At a charge of +1, it has 1 O at 1.71 Å, where F had 2 Sc at 2.02 to 2.07 Å (of which 2 Sc are now 2.48 to 3.28 Å away), and lies 1.5 Å off the site. At a charge of 0 the defect has the trapped hole. 58% of its orbital is on one S, with 13% on one Te and 6% on one O, up to 4.7 Å away. The S's 2 bonds to Sc, of 2.45 Å, lengthen by 0.08 Å, and its bond to Te, of 2.78 Å, lengthens by 0.07 Å.", "Formation energy, not settled: 2.91 eV with the Fermi level in mid-gap (2.32 eV at the valence-band top and 0.61 eV at the conduction-band bottom), under the conditions of growth that favour the defect most, with chemical potentials, counted from the elements at 0 K, of −1.25 eV for S and −3.35 eV for F, in equilibrium with elemental Te, solid ScOF from the Materials Project, solid Sc₆TeO₁₂ (structure by analogy) and solid Sc₂(SO₄)₃ from the Materials Project.", "At a charge of 0 the defect can capture an electron from the conduction-band bottom, which frees 2.90 eV. Its luminescence isn't settled, since its levels aren't, so these numbers are only for information. The atoms then move, by 3.0 amu^½ Å in mass-weighted distance, and give 0.78 eV to phonons, so the emission peaks at 2.11 eV. Of that relaxation, 0.20 eV is the correction for the cell's size, mostly for the ions' polarisation beyond it. The motion and its forces are only those within the cell. By the forces that set off that motion, the phonons' mean energy is 63 meV, and so the Huang–Rhys factor is 12. That makes the band 0.53 eV wide at half its height in the cold, and 0.57 eV at 300 K. The two states' parabolas cross 1.4 eV up, which is the classical barrier to capture without light. Any error in HSE06's gap passes into these energies.", "At a charge of +2 at least one starting structure didn't settle, or rearranged the whole cell, and is left out.", "These further numbers aren't settled. States at a charge of +3 and +2 aren't counted, since this method can't put a further, loosely held hole on the same footing as the trapped first one. If they are counted, then by r²SCAN's own states, at +3, +2, +1, 0 and −1, without the trapped one, (+3/+2) lies 0.66 eV above the valence-band top, and (+2/+1) lies 1.12 eV above the valence-band top."]}, "run_times": {"this_property": ["Our DFT code, r²SCAN single point (48 atoms, 18 k-points): 24 s on 4 vCPUs (Intel Xeon).", "Our DFT code, HSE06 single point with band energies (48 atoms, 12 k-points, bands at 1 k-point): 3.4 min on 32 vCPUs (Intel Xeon).", "Our DFT code, r²SCAN single point with band energies (48 atoms, 30 k-points, bands at 4 k-points): 24 s on 16 vCPUs (Intel Xeon).", "Our DFT code, r²SCAN DFPT Γ-point phonons, permittivity and Born charges with their ground state (48 atoms, 18 k-points, further k-points of its own for the field's response): 3.6 min on 16 vCPUs (AMD EPYC).", "pydefect, finite-size charge corrections, 22 runs: 2 to 5 s each on 4 vCPUs, summing to 74 s.", "Its runs, timed or not, include those on the perfect crystal, and any on an element, but not those behind its hull of competing phases."]}}